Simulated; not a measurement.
{"formula": "La6AgIn3", "space_group": "P2_1/m", "property": "plasma frequency and Fermi velocity", "method": {"name": "r²SCAN", "program": "The DFT code and BoltzTraP2 26.3.1", "known_error": "In our tests on 28 metals, its plasma frequencies missed the measured ones by 13% in the median and were mostly too high, most of all in the magnets Fe and FeSn, at 1.7 and 2.6 times the measured."}, "notes": ["BoltzTraP2 interpolated the bands from 1812 irreducible k-points. The sums over the Fermi surface are at 300 K, without spin–orbit coupling. The plasma frequency is Drude's, unscreened. All electrons are taken to have one mean free path λ, which isn't calculated. Correlations that make electrons heavier are left out."], "structure": {"cell": {"a": 9.828, "b": 5.461, "c": 12.15, "beta": 106.84}, "sites": [["La", "2e", 0.036, 0.25, 0.4145], ["La", "2e", 0.2563, 0.25, 0.0031], ["La", "2e", 0.375, 0.25, 0.3568], ["La", "2e", 0.4134, 0.25, 0.6221], ["La", "2e", 0.6496, 0.25, 0.184], ["La", "2e", 0.8382, 0.25, 0.8264], ["Ag", "2e", 0.5418, 0.25, 0.8987], ["In", "2e", 0.1273, 0.25, 0.7217], ["In", "2e", 0.731, 0.25, 0.5251], ["In", "2e", 0.964, 0.25, 0.1212]], "relaxed_in": "r²SCAN", "starting_structure": "a calculated one from the Alexandria database"}, "values": {"plasma_frequency_eV": 1.51, "rms_fermi_velocity_1e5_m_per_s": 1.79, "resistivity_times_mean_free_path_1e-16_ohm_m2": 42.2, "lowest_plasma_frequency_eV": 1.49, "highest_plasma_frequency_eV": 1.53, "resistivity_times_mean_free_path_along_best_axis_1e-16_ohm_m2": 41.2, "resistivity_times_mean_free_path_along_worst_axis_1e-16_ohm_m2": 43.6}, "ground_state": {"method": "r²SCAN", "program": "dft", "energy_above_hull_meV_per_atom": 48, "magnetic_order": "none"}, "notes_on_the_results": {"notes": ["The plasma frequency is 1.53 eV along b, 1.50 at 3° from the normal to the ab plane and 1.49 at 3° from a, with a root mean square of 1.51. On their own k-mesh, these sums have 0.84 states per eV and atom at the Fermi level.", "The resistivity times λ is 41.2 × 10⁻¹⁶ Ω m² at 3° from c, 41.8 along b and 43.6 at 3° from the normal to the bc plane, with a harmonic mean of 42.2."]}, "run_times": {"this_property": ["r²SCAN single point with band energies, 10 runs (20 atoms, 72 k-points): from 21 s (bands at 39 k-points) to 4.2 min (bands at 906 k-points) on 16 vCPUs, summing to 18 min.", "BoltzTraP2, band interpolation and Boltzmann transport, 5 runs (20 atoms, 13 bands): from 3 s (39 irreducible k-points) to 17 s (1,812 irreducible k-points) on 4 vCPUs (AMD EPYC), summing to 32 s.", "Together these used 4.7 vCPU-hours."]}}